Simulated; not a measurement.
{"formula": "Ti4CuZn3", "space_group": "P4/mmm", "property": "orbital make-up of the electronic states", "method": {"name": "r²SCAN, with Löwdin's projections of the states", "program": "our DFT code", "known_error": "In our tests on 61 crystals, our DFT code and VASP agreed within 0.05 eV on a centre and 1 point on a share nine times in ten, but another choice of orbitals often changes a share by 10 to 60% of itself, and typically moves a centre by 0.1 eV, or by 0.3 for an early metal's d and 0.7 for a metal's p."}, "notes": ["Our DFT code projects the states on free atoms' orbitals, made orthogonal by Löwdin's method, and our own script averages over energy, so counts and shares are approximate.", "A shell's centre is the mean energy of the middle 80% of its filled states, over all its element's atoms, and its marks are the means around their 10% and 90% points. Its count includes its share of the bonds, so a formally empty shell has one too.", "In our tests against measurement (in arXiv:1505.05245 and arXiv:2007.11150), r²SCAN put the d states of Zn and Cd 1.6 to 3.2 eV too high.", "Energies are from the Fermi level, and states are counted down to −12 eV, or −17 for Ti 3d and Zn 3d. A shell may have gaps between its marks, so its centre is a mean and needn't be a level. Weight in a distant band can pull a mark far out, and the centre too.", "Densities of states are of both spins, and are converged to about 5%, except beside narrow peaks and in dips. Those at the Fermi level are averaged over about 0.1 eV, so beside a steep edge they take in its tail.", "The rest of the states lies in shells that aren't named, such as most elements' outer s, or in no orbital, as between the atoms. Most metals' empty p shells aren't projected on, so their neighbours' counts and shares take in part of that weight.", "The remaining notes are on the crystal's structure and ground state.", "r²SCAN can give a metal moments that are too large, or that the real one lacks, and can choose the wrong order."], "caution": "The crystal's structure or ground state is in some doubt; see the notes after the results.", "structure": {"cell": {"a": 3.967, "c": 7.665}, "sites": [["Ti", "4i", 0, 0.5, 0.2463], ["Cu", "1a", 0, 0, 0], ["Zn", "1b", 0, 0, 0.5], ["Zn", "1c", 0.5, 0.5, 0], ["Zn", "1d", 0.5, 0.5, 0.5]], "relaxed_in": "r²SCAN", "starting_structure": "a calculated one from the Alexandria database"}, "values": {"filled_shells": {"Ti 3d": {"electrons_per_atom": 3.1, "centre_eV": -1.44, "lower_mark_eV": -4.2, "upper_mark_eV": -0.3}, "Cu 3d": {"electrons_per_atom": 9.7, "centre_eV": -3.27, "lower_mark_eV": -3.7, "upper_mark_eV": -2.3}, "Zn 3d": {"electrons_per_atom": 9.9, "centre_eV": -7.2, "lower_mark_eV": -7.5, "upper_mark_eV": -6.9}}, "states_at_the_fermi_level_per_eV_per_atom": 0.55, "mean_states_per_eV_per_atom_in_ranges_from_the_fermi_level": {"−1.5 to 0 eV": 0.88, "−0.3 to 0 eV": 0.66, "0 to 0.3 eV": 0.55, "0 to 1.5 eV": 0.69}, "shares_at_the_fermi_level_percent": {"Ti 3d": 79, "Cu 3d": 3, "Zn 3d": 1, "the rest": 17}, "states_at_the_fermi_level_per_eV_per_atom_of_its_element": {"Ti 3d": 0.86, "Cu 3d": 0.14, "Zn 3d": 0.016}}, "ground_state": {"method": "r²SCAN", "program": "our DFT code", "energy_above_hull_meV_per_atom": 20, "magnetic_order": "antiferromagnetic", "kind_of_order_is_decided_in_this_method": false}, "notes_on_the_results": {"notes": ["Within 1.5 eV of the Fermi level the density of states, per eV and atom and averaged over about 0.1 eV, is highest (1.09) at −0.65 eV. It stays above half of that from −1.88 to −0.03 eV, which reaches beyond those 1.5 eV. Within 1.5 eV of the Fermi level it is lowest (0.53) at +0.30 eV.", "The remaining notes are on the crystal's structure and ground state.", "The crystal's relaxation moved far from the starting structure.", "The magnetic order is undecided, since the lowest states are too close to rank with confidence."]}, "run_times": {"this_property": ["Our DFT code, r²SCAN single point with density of states (8 atoms, 405 k-points, 2,601-point k-mesh for the density of states, spin-polarised): 58 s on 16 vCPUs (Intel Xeon)."]}}